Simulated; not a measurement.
{"formula": "LaAuSb2", "space_group": "I4/mmm", "property": "electric field gradients and quadrupole couplings", "method": {"name": "r²SCAN+rVV10", "program": "dft", "known_error": "These runs use's own PAW data, which differ from the ground state's."}, "notes": ["The gradients are for atoms at rest. Vzz is the tensor's principal value of largest size. A coupling is the size of eQVzz/h, for the isotope's tabulated quadrupole moment Q (Stone, IAEA, INDC(NDS)-0833, 2021). A site's number counts its element's sites in the structure's order.", "Spin–orbit coupling is left out, which can move the gradients at and beside Au and Sb. In our tests it moved some heavy elements' by next to nothing, and Bi's in Bi₂Se₃ by over half."], "caution": "Some of these results are doubtful; see the notes after them.", "structure": {"cell": {"a": 4.429, "c": 21.26}, "sites": [["La", "4e", 0, 0, 0.1224], ["Au", "4d", 0, 0.5, 0.25], ["Sb", "4c", 0, 0.5, 0], ["Sb", "4e", 0, 0, 0.3339]], "relaxed_in": "r²SCAN+rVV10", "starting_structure": "a calculated one from the Alexandria database"}, "values": {"sites": {"La": {"Vzz_1e21_V_per_m2": 1.49, "asymmetry": 0.0, "isotope": "139La", "quadrupole_coupling_size_MHz": 7.44, "highest_NQR_line_MHz": 1.59}, "Au": {"Vzz_1e21_V_per_m2": -3.8, "asymmetry": 0.0, "Vzz_axis": "along c", "isotope": "197Au", "quadrupole_coupling_size_MHz": 50.3, "highest_NQR_line_MHz": 25.1}, "Sb1": {"Vzz_1e21_V_per_m2": -44.4, "asymmetry": 0.32, "isotope": "121Sb", "quadrupole_coupling_size_MHz": 582, "highest_NQR_line_MHz": 171}, "Sb2": {"Vzz_1e21_V_per_m2": 11.6, "asymmetry": 0.0, "isotope": "121Sb", "quadrupole_coupling_size_MHz": 152, "highest_NQR_line_MHz": 45.5}}}, "ground_state": {"method": "r²SCAN+rVV10", "program": "dft", "energy_above_hull_meV_per_atom": 39, "magnetic_order": "none"}, "notes_on_the_results": {"notes": ["By Löwdin's projections in the DFT code, Au's d orbitals hold 9.70 electrons, and dxy + dx²−y² − (dxz + dyz)/2 − dz² is +0.04, with z along the axis of Vzz. These counts move charge from anions to cations, so they compare only between sites with like neighbours, and to about 0.03 electron. A positive imbalance makes Vzz more positive, but uneven p orbitals, which aren't counted, often outweigh it.", "The gradient at Au is less sure than the known error says. Those of linear gold(I) were 11 to 38% too small, and those of square-planar gold(III) up to 1.9 mm/s off, most of all where the measured one is near zero.", "At La, Sb1 and Sb2, a coarser mesh of k-points may change the gradient by up to a quarter, or by 0.04 × 10²¹ V/m² where it is small.", "The remaining notes are on the crystal's structure and ground state.", "Another structure of this formula, a measured one (COD 1510213) in space group P4/nmm, lies 8 meV per atom below the crystal."]}, "run_times": {"this_property": ["r²SCAN+rVV10 single point with electric field gradients (8 atoms, 2,048 k-points): 2.2 min on 4 vCPUs (Intel Xeon).", "r²SCAN+rVV10 single point with electric field gradients on a coarser k-mesh as a check (8 atoms, 1,125 k-points): 88 s on 4 vCPUs (Intel Xeon).", "r²SCAN+rVV10 single point (8 atoms, 512 k-points): 39 s on 4 vCPUs (Intel Xeon).", "Together these used 17 vCPU-minutes."]}}